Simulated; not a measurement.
{"material": "amorphous Be₀.₅Zr₀.₅O₁.₀₉N₀.₂₇ on monolayer WS₂", "family": "amorphous insulators on monolayer channels", "design": {"channel": "WS2", "host": "Zr", "guest": "Be", "share": 0.5, "nitrogen": 0.2}, "what": "one cell of amorphous Be₀.₅Zr₀.₅O₁.₀₉N₀.₂₇", "formula": "Be25Zr25N14O54", "method": "Quenched from the melt with the learned potential PET-MAD, which also gave the vibrations, and relaxed with its cell in r²SCAN (our DFT code). The gap with vibrations is from one snapshot, so its difference from the gap at rest is noisy. A gap is at Γ. It passes over one filled level for every 20 anions, and up to as many empty ones that are spread over fewer than ten atoms. The optical permittivity is from r²SCAN in VASP.", "check_against_measurements": {"summary": "This method failed its check, against 20 barriers for holes by photoemission on MoS₂ and WS₂ of one or more layers. A change of insulator was 1.31 eV off (root mean square), where 0.5 was allowed and predicting no change gives 1.28. The values were 1.0 eV off, and the worst, one each of TiO₂ and ZnO, 2.5 eV. Three changes of channel on silica were 0.95 eV off, against 0.57. Six conduction edges by internal photoemission were from 0.4 eV too low to 1.4 eV too high. These figures are from before hydrogen was tethered to the anions in the melt. The channel's gap, which the barrier for electrons subtracts, is unchecked, as are the density, the permittivity and the bonds.", "properties": {}}, "caveats": ["By our own rule, a cell is partly crystallised if its cations' strongest Bragg peak is over half a perfect crystal's. Glassy ones have 0.15 to 0.4 of it, and some lie between.", "The hybrid's gaps of these glasses can miss those of real films by about 2 eV either way. Silica's is 9.9 eV against a measured 8.9 (Afanas'ev and Stesmans, 2000)."], "quench_ps": 14.4, "partly_crystallised": false, "density_g_cm3": 4.658, "optical_permittivity_zz": 4.626, "gap_ev": {"r2scan": 3.497, "hse06": 4.428, "dielectric_dependent_pbe0": 4.897, "dielectric_dependent_pbe0_with_vibrations": 4.666}, "cations": {"Be": {"anions_around": 3.68, "median_bond_angstrom": 1.64}, "Zr": {"anions_around": 6.8, "median_bond_angstrom": 2.18}}, "largest_force_left_ev_angstrom": 0.052, "structure_from_learned_potential": {"lattice_angstrom": [[10.878, 0.0, 0.0], [0.0, 10.878, 0.0], [0.0, 0.0, 10.878]], "sites_fractional": [["N", 0.3509, 0.2974, 0.5329], ["O", 0.259, 0.5745, 0.5693], ["N", 0.9869, 0.1, 0.1662], ["O", 0.1564, 0.9183, 0.8579], ["O", 0.9451, 0.3292, 0.0151], ["O", 0.7756, 0.1012, 0.5977], ["O", 0.1167, 0.6822, 0.7463], ["Zr", 0.8667, 0.5736, 0.3447], ["Zr", 0.6855, 0.0059, 0.9845], ["Zr", 0.6569, 0.7148, 0.1081], ["O", 0.6229, 0.3574, 0.0248], ["N", 0.4568, 0.333, 0.8248], ["O", 0.8017, 0.2111, 0.3535], ["N", 0.2052, 0.6815, 0.988], ["Be", 0.6557, 0.8583, 0.7457], ["O", 0.4926, 0.6457, 0.1413], ["Zr", 0.8333, 0.0237, 0.2561], ["Be", 0.7471, 0.6493, 0.7995], ["Zr", 0.2013, 0.0915, 0.8037], ["Zr", 0.5871, 0.4708, 0.8586], ["O", 0.4778, 0.1062, 0.4397], ["Zr", 0.6089, 0.0138, 0.5662], ["Zr", 0.474, 0.2342, 0.9983], ["Be", 0.2367, 0.6926, 0.6559], ["Zr", 0.669, 0.3058, 0.233], ["Zr", 0.3143, 0.9529, 0.4788], ["Be", 0.5681, 0.2424, 0.7599], ["O", 0.7099, 0.6694, 0.2844], ["O", 0.1484, 0.2177, 0.9518], ["Be", 0.9855, 0.6344, 0.7786], ["Be", 0.1176, 0.4091, 0.2611], ["Be", 0.8851, 0.3321, 0.4141], ["O", 0.1938, 0.8088, 0.4957], ["O", 0.5336, 0.9392, 0.7413], ["Zr", 0.8556, 0.4915, 0.045], ["Zr", 0.652, 0.7784, 0.4218], ["Be", 0.3524, 0.421, 0.9012], ["O", 0.9662, 0.8721, 0.6201], ["N", 0.371, 0.0968, 0.8819], ["O", 0.5196, 0.1508, 0.6629], ["Zr", 0.2317, 0.5987, 0.3859], ["N", 0.3075, 0.0605, 0.6366], ["Be", 0.0382, 0.9578, 0.1192], ["N", 0.2846, 0.7337, 0.2434], ["N", 0.8461, 0.7341, 0.4631], ["Be", 0.8431, 0.7887, 0.6101], ["O", 0.1501, 0.2526, 0.6788], ["O", 0.9426, 0.025, 0.4132], ["O", 0.9746, 0.8639, 0.2374], ["Zr", 0.1036, 0.7079, 0.1417], ["Be", 0.1646, 0.6012, 0.8649], ["Be", 0.4054, 0.9943, 0.9773], ["Be", 0.5099, 0.6566, 0.647], ["O", 0.3382, 0.9798, 0.2828], ["N", 0.2236, 0.4625, 0.8249], ["O", 0.9677, 0.239, 0.5019], ["O", 0.4787, 0.2256, 0.2129], ["Zr", 0.4485, 0.7465, 0.869], ["O", 0.6361, 0.1555, 0.8685], ["O", 0.5767, 0.6353, 0.5134], ["Be", 0.4334, 0.7442, 0.225], ["Zr", 0.9718, 0.8914, 0.8124], ["O", 0.9722, 0.8603, 0.0081], ["O", 0.3757, 0.7239, 0.6989], ["O", 0.567, 0.3653, 0.3841], ["O", 0.0515, 0.6535, 0.3533], ["Be", 0.2172, 0.2763, 0.0688], ["Be", 0.2347, 0.1891, 0.5659], ["O", 0.6795, 0.9766, 0.3799], ["O", 0.4841, 0.8758, 0.4911], ["O", 0.6774, 0.3186, 0.6919], ["O", 0.7663, 0.8828, 0.1297], ["O", 0.7082, 0.8536, 0.605], ["Zr", 0.3297, 0.4266, 0.6687], ["O", 0.7711, 0.9387, 0.822], ["Be", 0.271, 0.8803, 0.2089], ["O", 0.3604, 0.8644, 0.9801], ["Zr", 0.0036, 0.8335, 0.4408], ["O", 0.5408, 0.8357, 0.2488], ["O", 0.1721, 0.903, 0.1101], ["Zr", 0.3611, 0.326, 0.3419], ["O", 0.7467, 0.5179, 0.7466], ["O", 0.5998, 0.8292, 0.9723], ["O", 0.6122, 0.7096, 0.7628], ["Zr", 0.6344, 0.4509, 0.5329], ["O", 0.8466, 0.1125, 0.9661], ["Zr", 0.0601, 0.1871, 0.3255], ["O", 0.1896, 0.4166, 0.3894], ["N", 0.4397, 0.566, 0.924], ["Be", 0.4261, 0.1748, 0.5592], ["O", 0.6915, 0.115, 0.1664], ["Be", 0.2177, 0.8425, 0.9729], ["O", 0.3751, 0.5007, 0.2892], ["O", 0.9916, 0.5396, 0.8875], ["N", 0.7753, 0.4534, 0.2033], ["N", 0.9203, 0.3149, 0.7373], ["O", 0.984, 0.3662, 0.3036], ["O", 0.7229, 0.6024, 0.9609], ["O", 0.5059, 0.0388, 0.0667], ["Be", 0.8931, 0.8113, 0.1176], ["Be", 0.9386, 0.1846, 0.0482], ["Zr", 0.5202, 0.0311, 0.2653], ["Be", 0.8014, 0.3964, 0.7054], ["O", 0.9914, 0.0708, 0.7711], ["Be", 0.4348, 0.0505, 0.7466], ["O", 0.9084, 0.659, 0.1301], ["N", 0.8116, 0.4519, 0.48], ["Zr", 0.0633, 0.3608, 0.8588], ["O", 0.5005, 0.509, 0.6739], ["O", 0.1954, 0.1229, 0.4359], ["Zr", 0.3333, 0.5514, 0.0956], ["Zr", 0.818, 0.1535, 0.778], ["Be", 0.0143, 0.2668, 0.6317], ["O", 0.1911, 0.2717, 0.2119], ["N", 0.335, 0.3633, 0.0422], ["Be", 0.8651, 0.1313, 0.4882], ["O", 0.147, 0.5229, 0.1738], ["O", 0.8696, 0.7177, 0.756]]}, "structure_after_r2scan": {"lattice_angstrom": [[11.063, 0.213, -0.036], [0.213, 10.904, 0.253], [-0.036, 0.253, 10.547]], "sites_fractional": [["N", 0.3436, 0.2944, 0.537], ["O", 0.2636, 0.5795, 0.5662], ["N", 0.9854, 0.0955, 0.161], ["O", 0.1421, 0.9352, 0.8618], ["O", 0.9268, 0.3177, 0.0001], ["O", 0.7669, 0.1144, 0.5939], ["O", 0.1189, 0.6828, 0.7383], ["Zr", 0.877, 0.5807, 0.3516], ["Zr", 0.6829, 0.9961, 0.9807], ["Zr", 0.6578, 0.695, 0.1098], ["O", 0.6176, 0.3569, 0.0262], ["N", 0.4547, 0.3378, 0.8258], ["O", 0.8091, 0.2139, 0.3458], ["N", 0.2113, 0.6859, 0.9801], ["Be", 0.6519, 0.849, 0.7513], ["O", 0.5022, 0.6282, 0.1581], ["Zr", 0.8301, 0.0233, 0.2503], ["Be", 0.75, 0.6405, 0.7944], ["Zr", 0.2069, 0.1003, 0.812], ["Zr", 0.5887, 0.4718, 0.8509], ["O", 0.4658, 0.1116, 0.4408], ["Zr", 0.6105, 0.0197, 0.5688], ["Zr", 0.4785, 0.232, 0.0054], ["Be", 0.231, 0.7069, 0.638], ["Zr", 0.6701, 0.3083, 0.2287], ["Zr", 0.3132, 0.9508, 0.493], ["Be", 0.5591, 0.2439, 0.7624], ["O", 0.7275, 0.681, 0.2891], ["O", 0.1491, 0.2274, 0.9539], ["Be", 0.9918, 0.6492, 0.7868], ["Be", 0.1184, 0.4044, 0.2609], ["Be", 0.8893, 0.3328, 0.4137], ["O", 0.1899, 0.8166, 0.516], ["O", 0.5309, 0.9355, 0.7506], ["Zr", 0.8657, 0.4874, 0.0515], ["Zr", 0.658, 0.7823, 0.4268], ["Be", 0.3527, 0.421, 0.9048], ["O", 0.9564, 0.8806, 0.632], ["N", 0.374, 0.1043, 0.8895], ["O", 0.5179, 0.1494, 0.6689], ["Zr", 0.2309, 0.5823, 0.3816], ["N", 0.3115, 0.063, 0.645], ["Be", 0.0361, 0.9517, 0.1259], ["N", 0.2932, 0.7214, 0.2439], ["N", 0.8542, 0.7319, 0.4763], ["Be", 0.8449, 0.7898, 0.6248], ["O", 0.1498, 0.252, 0.6823], ["O", 0.9374, 0.0218, 0.4147], ["O", 0.9697, 0.8626, 0.2428], ["Zr", 0.1042, 0.7064, 0.1321], ["Be", 0.1787, 0.6056, 0.8553], ["Be", 0.4072, 0.993, 0.9846], ["Be", 0.5035, 0.6595, 0.6382], ["O", 0.3321, 0.9695, 0.2876], ["N", 0.2248, 0.463, 0.8232], ["O", 0.9679, 0.2303, 0.5008], ["O", 0.4853, 0.216, 0.2159], ["Zr", 0.4451, 0.7509, 0.8632], ["O", 0.6369, 0.1593, 0.8748], ["O", 0.5742, 0.6404, 0.5038], ["Be", 0.4409, 0.7296, 0.2364], ["Zr", 0.9533, 0.9296, 0.8187], ["O", 0.9753, 0.8518, 0.012], ["O", 0.3744, 0.7347, 0.6861], ["O", 0.5776, 0.3569, 0.3918], ["O", 0.0559, 0.6554, 0.3601], ["Be", 0.2201, 0.2798, 0.0697], ["Be", 0.2301, 0.1924, 0.5664], ["O", 0.6766, 0.9831, 0.3766], ["O", 0.49, 0.8879, 0.488], ["O", 0.6617, 0.3222, 0.6973], ["O", 0.7658, 0.8795, 0.1281], ["O", 0.707, 0.8559, 0.608], ["Zr", 0.3324, 0.4252, 0.6695], ["O", 0.7601, 0.9239, 0.8248], ["Be", 0.2717, 0.8686, 0.2142], ["O", 0.356, 0.869, 0.976], ["Zr", 0.0032, 0.8336, 0.452], ["O", 0.5403, 0.8247, 0.2553], ["O", 0.1697, 0.8966, 0.1156], ["Zr", 0.358, 0.3092, 0.3427], ["O", 0.7438, 0.5214, 0.719], ["O", 0.5953, 0.8184, 0.9766], ["O", 0.607, 0.7032, 0.7608], ["Zr", 0.6351, 0.4522, 0.5352], ["O", 0.8636, 0.0889, 0.9385], ["Zr", 0.0536, 0.1819, 0.3223], ["O", 0.185, 0.4062, 0.3929], ["N", 0.4433, 0.568, 0.9238], ["Be", 0.417, 0.1692, 0.5684], ["O", 0.7057, 0.1236, 0.1439], ["Be", 0.2157, 0.8488, 0.9695], ["O", 0.3762, 0.4836, 0.2946], ["O", 0.9952, 0.5411, 0.8933], ["N", 0.7632, 0.465, 0.2039], ["N", 0.9218, 0.3337, 0.7224], ["O", 0.9822, 0.3722, 0.2954], ["O", 0.7306, 0.5901, 0.9527], ["O", 0.5093, 0.0291, 0.0734], ["Be", 0.8918, 0.8074, 0.1237], ["Be", 0.9335, 0.1733, 0.0336], ["Zr", 0.5086, 0.0184, 0.2745], ["Be", 0.8425, 0.443, 0.6505], ["O", 0.9831, 0.101, 0.7345], ["Be", 0.4359, 0.0513, 0.7535], ["O", 0.9156, 0.6533, 0.1371], ["N", 0.8212, 0.4495, 0.4913], ["Zr", 0.0616, 0.3691, 0.8484], ["O", 0.4963, 0.513, 0.6658], ["O", 0.1923, 0.1185, 0.4392], ["Zr", 0.3407, 0.5512, 0.0978], ["Zr", 0.8053, 0.1924, 0.7671], ["Be", 0.0105, 0.2306, 0.645], ["O", 0.1865, 0.2684, 0.2132], ["N", 0.338, 0.3626, 0.0506], ["Be", 0.8634, 0.1326, 0.4842], ["O", 0.1523, 0.5219, 0.1738], ["O", 0.8673, 0.7145, 0.761]]}, "run_times": ["r²SCAN and HSE06 on the channel in our DFT code, 2 runs (3 to 12 atoms): 22 to 28 s each on 16 vCPUs (AMD EPYC, Intel Xeon).", "melt, quench and vibrations of the glass with PET-MAD, 6 runs (118 atoms): 1,727 to 2,788 s each on 4 vCPUs (AMD EPYC).", "r²SCAN relaxation of the glass in our DFT code, 6 runs (118 atoms): 115 to 285 s each on 16 vCPUs (AMD EPYC, Intel Xeon).", "levels of the glass in our DFT code, once with HSE06 and twice with dielectric-dependent PBE0, 6 runs (118 atoms): 166 to 316 s each on 16 vCPUs (AMD EPYC, Intel Xeon).", "melt and quench of the film with PET-MAD, 16 runs (144 atoms): 1,504 to 3,617 s each on 4 vCPUs (AMD EPYC, Intel Xeon).", "relaxation of the sheet on the film with PET-MAD and D3, 16 runs (180 atoms): 311 to 709 s each on 4 vCPUs (AMD EPYC, Intel Xeon).", "r²SCAN+rVV10 relaxation of the stack in our DFT code, 16 runs (180 atoms): 58 to 144 s each on 16 vCPUs (AMD EPYC, Intel Xeon)."]}